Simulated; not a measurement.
{"formula": "Cu6SnWSe8", "space_group": "F-43m", "property": "point defect", "of": {"defect": "Mg on Cu's site"}, "method": {"name": "r²SCAN supercell at one k-point, searched from several starting structures in PBEsol, corrected for its size, and set against HSE06's band edges", "program": "VASP 6.6.1, with our DFT code for the band edges and the permittivity, and pydefect 0.10.1 for the correction"}, "notes": ["Only the nearest neighbours are listed, so longer bonds may be left out.", "The remaining notes are on the crystal's structure and ground state.", "r²SCAN puts Cu's and Ag's filled d levels too high, so such a compound's gap is typically 0.6 to 1.1 eV too narrow, and can close."], "caution": "Some of these results are doubtful; see the notes after them.", "values": {"host_band_gap_eV": 1.05, "stable_charges": [1, 0], "further_charges_may_be_stable": true, "transition_levels": [{"charges": "+1/0", "above_valence_band_eV": 0.85, "below_conduction_band_eV": 0.21, "kind": "electron localised at the defect"}], "formation_energy_with_fermi_level_at_valence_band_top_eV": {"+1": 0.26, "0": 1.1}, "formation_energy_with_fermi_level_in_mid_gap_eV": 0.78, "growth_for_these_energies": {"favours_the_defect": "most", "chemical_potentials_from_elements_at_0_K_eV": {"Mg": -2.3, "Cu": 0.0}, "in_equilibrium_with": ["elemental Cu", "solid MgSe from the Materials Project", "solid SnSe from the Materials Project", "solid WSe₂ from the Materials Project"]}, "unpaired_electrons": {"+1": 0, "0": 1}, "capture_of_a_carrier": {"charge_before": 0, "captures": "hole", "zero_phonon_line_eV": 0.85, "relaxation_energy_eV": 0.1, "mean_phonon_energy_meV": null, "huang_rhys_factor": null, "classical_barrier_to_nonradiative_capture_eV": null, "emission_peak_if_radiative_eV": 0.74, "emission_width_at_300_K_eV": 0.17}}, "structure": {"cell": {"a": 11.293}, "sites": [["Cu", "24f", 0.2468, 0, 0], ["Sn", "4c", 0.25, 0.25, 0.25], ["W", "4a", 0, 0, 0], ["Se", "16e", 0.3816, 0.3816, 0.3816], ["Se", "16e", 0.8775, 0.8775, 0.8775]], "relaxed_in": "r²SCAN", "starting_structure": "a calculated one from the Open Quantum Materials Database"}, "ground_state": {"method": "r²SCAN", "program": "our DFT code", "energy_above_hull_meV_per_atom": 0, "magnetic_order": "none"}, "notes_on_the_results": {"notes": ["Charges from +1 to −1 were calculated, in a supercell of 64 atoms whose images lie 11.3 Å apart. There, at one mean-value k-point, away from Γ, VASP relaxed ten defect structures with PBEsol, and then, with r²SCAN, the best at each charge that the defect held. A relaxation stops, often at its first step in the second functional, once it is predicted to gain under 4 meV more in the first or 8 meV in the second, and that gain is counted. One that runs out of steps may have up to 50 meV left. The size correction (after Kumagai and Oba) uses a static permittivity of 9.5, from our DFT code's perturbation theory with r²SCAN. That functional gives this crystal a direct gap of only 0.38 eV, so the permittivity is a rough one, from a coarse k-mesh that avoids the points of high symmetry.", "Aligned by the mean electrostatic potential, HSE06's valence-band top lies 0.54 eV below r²SCAN's, and its conduction-band bottom 0.13 eV above r²SCAN's, whose gap is 0.39 eV with the supercell's settings. These values leave out spin–orbit coupling, which narrows the ground state's gap by 0.03 eV. Unless it is said below, a deep level stays put while those edges move, so its depth changes by that edge's shift.", "At the level (+1/0) the electron is localised on a single W (one with 4 Se neighbours). Its energy is taken from the orbital that it fills, in the distorted cell with that orbital empty, since r²SCAN would spread it out, and moves with the conduction-band bottom from r²SCAN to HSE06. It isn't known whether the defect can turn negative, since no starting structure put a second electron into the first one's distortion.", "At a charge of +1, it has 4 Se at 2.47 to 2.63 Å, where Cu had 4 Se at 2.42 Å and 1 W at 2.79 Å (of which 1 W is now 3.17 Å away), and lies 0.3 Å off the site. At a charge of 0 the defect has the localised electron. 54% of its orbital is on one W, with 14% in all on two Se nearby. The W's 4 bonds to Se, of 2.38 Å, lengthen by between 0.01 and 0.07 Å.", "At a charge of 0 the defect can capture a hole from the valence-band top, which frees 0.85 eV. The atoms then move, by 1.1 amu^½ Å in mass-weighted distance, and give 0.10 eV to phonons, so the emission peaks at 0.74 eV. Of that relaxation, 0.03 eV is the correction for the cell's size, mostly for the ions' polarisation beyond it. The motion and its forces are only those within the cell. They relax too little within the cell for the phonons' energy to be told from noise, but by a classical estimate the band is 0.17 eV wide at half its height at 300 K. As it came, that energy is 29 meV, for a Huang–Rhys factor of 3.5, which is only for information. The two states' parabolas cross 1.4 eV up, which is the classical barrier to capture without light. Any error in HSE06's gap passes into these energies. With so little relaxation the barrier can't be told from noise either. In our tests in GaN, this method's emission peaks were 0.15 to 0.9 eV too low.", "At a charge of −1 the extra electrons spread widely from each of the search's usual starting structures that settled in PBEsol, whose conduction band lies too low. So four distorted starting structures were relaxed again at a k-point where that band lies 0.32 eV higher. None gave a settled structure with those electrons localised in the gap. A DX centre isn't ruled out.", "The remaining notes are on the crystal's structure and ground state.", "The ground state's band edges weren't searched for again with spin–orbit coupling, so its gap with that may be too wide."], "on_the_method": {"known_error": "Twenty donors' levels were 0.15 eV from measured ones on average, but the seven deeper than 0.1 eV were 0.4 off and the worst 1.4; formation energies were 0.5 eV off for Schottky and Frenkel pairs, nearly all in halides, and a like calculation of neutral oxygen vacancies was 0.8 eV off."}}, "run_times": {"this_property": ["Our DFT code, r²SCAN single point (16 atoms, 3×3×3 k-mesh): 7 s on 4 vCPUs (AMD EPYC).", "Our DFT code, HSE06 single point (16 atoms, 4×4×4 k-mesh): 77 s on 16 vCPUs (AMD EPYC).", "Our DFT code, r²SCAN single point with band energies (16 atoms, 4×4×4 k-mesh, bands at 4 k-points): 15 s on 4 vCPUs (AMD EPYC).", "Our DFT code, r²SCAN DFPT permittivity and Born charges with their ground state (16 atoms, 3×3×3 k-mesh): 2.1 min on 16 vCPUs (AMD EPYC).", "Our DFT code, r²SCAN DFPT Γ-point phonons with their ground state (16 atoms, 3×3×3 k-mesh): 19 min on 16 vCPUs (AMD EPYC).", "pydefect, finite-size charge corrections, 14 runs: 2 to 6 s each on 4 vCPUs (AMD EPYC), summing to 47 s.", "Its runs, timed or not, include those on the perfect crystal, and any on an element, but not those behind its hull of competing phases."]}}